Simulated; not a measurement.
{"formula": "Gd3CuSnS7", "space_group": "P6_3", "property": "electric field gradients and quadrupole couplings", "method": {"name": "r²SCAN", "program": "dft", "known_error": "In our tests on 74 crystals, none a known magnet or with a U, 83 quadrupole couplings lay typically 10% from the measured ones, but small ones can be far off, and in four salts with nearly degenerate d orbitals Fe's Mössbauer splittings were mostly 1.6 to 3 times too large."}, "notes": ["The gradients are for atoms at rest. Vzz is the tensor's principal value of largest size. A coupling is the size of eQVzz/h, for the isotope's tabulated quadrupole moment Q (Stone, IAEA, INDC(NDS)-0833, 2021). A site's number counts its element's sites in the structure's order.", "Spin–orbit coupling is left out, which can move the gradients at and beside Gd and Sn. In our tests it moved some heavy elements' by next to nothing, and Bi's in Bi₂Se₃ by over half.", "The gradient at Gd is less sure than the known error says: in our tests on three metals, Gd's was 0.4 to 1.6 times the measured one.", "The gradients are those of the magnetic state, whose order, uneven filling of the orbitals or slight distortion can give a site a gradient or an asymmetry that the structure's symmetry forbids. Where it makes a site's atoms differ, the largest is given. An NQR line leaves out the hyperfine field of that order, which would split it.", "The remaining notes are on the crystal's structure and ground state.", "The gap in r²SCAN is typically 20 to 30% too narrow, by our tests.", "r²SCAN can choose the wrong magnetic order, or give one to a crystal that really has none."], "caution": "The crystal's structure or ground state is in some doubt; see the notes after the results.", "values": {"sites": {"Gd": {"Vzz_1e21_V_per_m2": -10.5, "asymmetry": 0.36, "isotope": "155Gd", "quadrupole_coupling_size_MHz": 322, "highest_NQR_line_MHz": 164}, "Cu": {"Vzz_1e21_V_per_m2": 9.23, "asymmetry": 0.0, "Vzz_axis": "along c", "isotope": "63Cu", "quadrupole_coupling_size_MHz": 49.1, "highest_NQR_line_MHz": 24.5}, "Sn": {"Vzz_1e21_V_per_m2": -2.87, "asymmetry": 0.0}, "S1": {"Vzz_1e21_V_per_m2": 13.8, "asymmetry": 0.0, "isotope": "33S", "quadrupole_coupling_size_MHz": 23.1, "highest_NQR_line_MHz": 11.5}, "S2": {"Vzz_1e21_V_per_m2": 11.5, "asymmetry": 0.1, "isotope": "33S", "quadrupole_coupling_size_MHz": 19.3, "highest_NQR_line_MHz": 9.67}, "S3": {"Vzz_1e21_V_per_m2": 3.2, "asymmetry": 0.41, "isotope": "33S", "quadrupole_coupling_size_MHz": 5.37, "highest_NQR_line_MHz": 2.76}}}, "structure": {"cell": {"a": 9.825, "c": 6.261}, "sites": [["Gd", "6c", 0.151, 0.3601, 0], ["Cu", "2a", 0, 0, 0.1086], ["Sn", "2b", "1/3", "2/3", 0.4331], ["S", "2b", "1/3", "2/3", 0.8132], ["S", "6c", 0.0836, 0.5622, 0.2573], ["S", "6c", 0.1133, 0.2588, 0.5777]], "relaxed_in": "r²SCAN", "starting_structure": "a calculated one from the Materials Project"}, "ground_state": {"method": "r²SCAN", "program": "dft", "energy_above_hull_meV_per_atom": 0, "magnetic_order": "ferrimagnetic", "kind_of_order_is_decided_in_this_method": false}, "notes_on_the_results": {"notes": ["By Löwdin's projections, Cu's d orbitals hold 9.74 electrons, and dxy + dx²−y² − (dxz + dyz)/2 − dz² is −0.10, with z along the axis of Vzz. These counts move charge from anions to cations, so they compare only between sites with like neighbours, and to about 0.03 electron. A positive imbalance makes Vzz more positive, but uneven p orbitals, which aren't counted, often outweigh it.", "The remaining notes are on the crystal's structure and ground state.", "The magnetic order is undecided, since the lowest states are too close to rank with confidence."]}, "run_times": {"this_property": ["r²SCAN single point with electric field gradients (24 atoms, 96 k-points, spin-polarised): 2.5 min on 16 vCPUs (AMD EPYC).", "r²SCAN single point (24 atoms, 96 k-points, spin-polarised): 3.0 min on 16 vCPUs (AMD EPYC).", "Together these used 90 vCPU-minutes."]}}